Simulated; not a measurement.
{"formula": "LiHgPO4", "space_group": "I-4", "property": "band gap", "method": {"name": "HSE06, without phonons or spin–orbit coupling, but for the values that name the coupling", "program": "dft", "known_error": "In our tests on 150 semiconductors to which it gave 1 to 4 eV, HSE06 missed the measured gap by 0.3 eV on average, and was up to about 1 eV too narrow in ionic ones."}, "notes": ["The change that spin–orbit coupling makes to the gap is from HSE06 made self-consistent with it.", "Coordinates of k are in the reciprocal axes of the conventional cell."], "caution": "The crystal's structure or ground state is in some doubt; see the notes after the results.", "structure": {"cell": {"a": 5.029, "c": 7.509}, "sites": [["Li", "2a", 0, 0, 0], ["Hg", "2b", 0, 0, 0.5], ["P", "2c", 0, 0.5, 0.25], ["O", "8g", 0.1525, 0.2965, 0.1344]], "relaxed_in": "r²SCAN", "starting_structure": "a calculated one from the Alexandria database"}, "values": {"band_gap_eV": 3.69, "gap_type": "indirect", "valence_top_at": "zone-boundary point k = (0.5, 0, 0.5)", "conduction_bottom_at": "Γ", "least_direct_gap_eV": 4.46, "least_direct_gap_at": "Γ", "band_gap_with_spin_orbit_eV": 3.67, "least_direct_gap_with_spin_orbit_eV": 4.44}, "ground_state": {"method": "r²SCAN", "program": "dft", "energy_above_hull_meV_per_atom": 23, "band_gap_eV": 2.51, "band_gap_with_spin_orbit_eV": 2.49, "magnetic_order": "none"}, "notes_on_the_results": {"notes": ["The remaining notes are on the crystal's structure and ground state.", "The crystal lies 23 meV per atom above another structure of this formula, a measured one (COD 4128030) in space group P-42_1m."]}, "run_times": {"this_property": ["HSE06 single point with band energies, 3 runs (7 atoms): from 8 s (5×5×5 k-mesh, bands at 1 k-point) to 10 s (4×4×4 k-mesh, bands at 1 k-point) on 16 vCPUs, summing to 28 s.", "HSE06+SOC single point with band energies (7 atoms, 4×4×4 k-mesh, bands at 1 k-point): 50 s on 16 vCPUs (Intel Xeon).", "Together these used 21 vCPU-minutes."]}}